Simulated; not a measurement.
{"formula": "GeB4O7", "space_group": "Pmn2_1", "property": "band gap under pressure", "method": {"name": "r²SCAN, from cells of slightly less and more volume with the shape and atoms relaxed, at 0 K", "program": "dft", "known_error": "In our tests of r²SCAN on nine mostly stiff crystals without moments, the gap's dE/d ln V was on average 1.0 eV from the measured one and its dE/dP 7 meV per GPa, though a soft crystal's error per GPa can be many times that."}, "notes": ["The remaining notes are on the crystal's structure and ground state.", "The gap in r²SCAN is typically 20 to 30% too narrow, by our tests."], "caution": "Some of these results are doubtful; see the notes after them.", "values": {"gap_slope_with_pressure_meV_per_GPa": -1.2, "gap_slope_with_log_volume_eV": 0.17, "least_direct_gap_slope_with_log_volume_eV": -1.23, "hydrostatic_bulk_modulus_GPa": 139}, "structure": {"cell": {"a": 10.705, "b": 4.404, "c": 4.212}, "sites": [["Ge", "2a", 0, 0.1745, 0], ["B", "4b", 0.1227, 0.6724, 0.3801], ["B", "4b", 0.2496, 0.8264, 0.8468], ["O", "2a", 0, 0.7861, 0.2727], ["O", "4b", 0.135, 0.3509, 0.2941], ["O", "4b", 0.1413, 0.7128, 0.7086], ["O", "4b", 0.2215, 0.8655, 0.2027]], "relaxed_in": "r²SCAN", "starting_structure": "a calculated one from the Alexandria database"}, "ground_state": {"method": "r²SCAN", "program": "dft", "energy_above_hull_meV_per_atom": 33, "band_gap_eV": 4.74, "magnetic_order": "none"}, "notes_on_the_results": {"notes": ["With 2% less and more volume (steps of 0.02 in ln V), and the shape and atoms relaxed, the pressure changes by +2.89 and −2.67 GPa, which is a bulk modulus of 139 GPa. Each 1% of volume changes a by 0.35%, b by 0.30% and c by 0.35%.", "The r²SCAN gap changes by −3 meV when squeezed and by +3 meV when stretched, so dE/d ln V is 0.17 eV and dE/dP is −1.2 meV per GPa.", "The least direct gap changes by +25 meV when squeezed and by −24 meV when stretched, so its dE/d ln V is −1.23 eV and its dE/dP is 8.8 meV per GPa.", "A slope of under 1 eV in the volume is within the method's error, so even its sign is unsure."]}, "run_times": {"this_property": ["r²SCAN relaxation in a fixed cell, 6 runs (24 atoms, 196 k-points): from 14 s (1 step) to 26 s (5 steps) on 16 vCPUs (AMD EPYC), summing to 1.9 min.", "r²SCAN single point with band energies, 3 runs (24 atoms, 60 k-points, bands at 50 k-points): 6 to 12 s each on 16 vCPUs (AMD EPYC), summing to 28 s.", "Together these used 38 vCPU-minutes."]}}